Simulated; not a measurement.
{"subject": "Diffusion of Zr in place of Si, with one Si vacancy, along the (113) twin boundary of TiSi2 (C54)", "series": ["Vacancies, alone or with a guest, diffusing along the (113) twin boundary of TiSi2 (C54), in which the moving element changes", "Diffusion of Zr in place of Si, with one Si vacancy, along grain boundaries of TiSi2 (C54), in which the boundary changes"], "method": "Plane-wave PAW r²SCAN, at a cutoff of 360 eV, with no spin–orbit coupling, zero-point energy, tunnelling or entropy. The periodic cell has 144 sites and one defect, 8.3 Å from its images. Its size is fixed, as are the atoms at its second boundary, 14.3 Å away. The perfect crystal's cell has 96 sites, and meshes that are about as dense. A learned potential proposed the defect's forms and the hops between them, some of several atoms at once, within about 4.5 Å of the boundary. An optimiser of ours then relaxed on r²SCAN's forces the forms that might be lowest, and the forms and saddles of the lowest routes, aiming at 0.03 eV/Å, on 5 k-points and with a Gaussian smearing of 0.25 eV. Those runs had no spin. It passed by those of the host's hops that the potential, corrected by the case's DFT results, put about 0.3 eV or more under their route's top. For some lesser hop it found only a path that stays under the route's top, and no saddle. Hops in which atoms pass from site to site in a ring round the cell, or that take an antisite about half its width from the rest of the defect, were left out. Each relaxed hop was traced from end to end, in steps that move no atom by more than about 1 Å, so a short one may have no points but its ends and its top. No frequencies were calculated. Each energy is a single point on 28 k-points, with a search for lower electronic states, extrapolated from a smearing of 0.15 eV. There the program solves a few k-points and interpolates to the rest, and the search's trials take a coarser mesh. The other methods are such single points on r²SCAN's deciding structures, on 28 k-points, scaled to their own volume of TiSi2: PBEsol (330 eV, lengths × 0.996) and RPBE (330 eV, lengths × 1.0114). Lengths, charges and moments are r²SCAN's. A route is a chain of hops that carries Zr on without end, at least partly along the named direction, and its migration barrier is its highest point over that defect's lowest form. A guest and its vacancy or extra atom travel together, within about half the cell's width, so routes on which they part are left out. Of the host's atoms only Si was sent from site to site, so forms and routes with antisites weren't sought, though any that turned up count. They could raise or lower the barrier. Each migration barrier counts from the lowest state in its own cell, so where the boundary binds the mover it can have a higher one than the crystal and still carry more.", "known_errors": "In random cases without a gap, a second search, twice as hard and on another potential, changed the easiest direction's value by 0.03 eV on average (2% of the mean value), and by over 0.1 eV in 4 of 32, and the other direction's by 0.02 eV on average (1% of the mean value), and by over 0.1 eV in 3 of 32. In tests, mostly of metals' grain boundaries, a new search in a cell of about twice the area changed the easiest direction's value by 0.15 eV on average (8% of the mean value), and by over 0.1 eV in 7 of 12, and the other direction's by 0.13 eV on average (6% of the mean value), and by over 0.1 eV in 3 of 11. One ordered boundary or interface at 0 K isn't a real one, which is more disordered and has many routes. ", "lab_check": "Too few measurements could be compared to pass or fail our migration barriers in conducting compounds. The mean error of r²SCAN was 1.56 eV for 3 loosely measured activation energies of guests in films of TiN (205% of their size, with all of ours too high). Such measurements disagree widely, and a film may have open gaps between its grains.", "clean_boundary": {"method": "r²SCAN", "crystal": "C54", "disorientation_deg": 68.98, "energy_J_m2": 1.369, "excess_volume_A": 0.21, "roomiest_hole_radius_A": 2.13, "roomiest_hole_radius_in_the_bulk_A": 1.74, "repeat_in_coincidence_cells": 1, "found_by": "A search of 7,218 trials on interatomic potentials, ranked by the learned PET-MAD, varied the grains' slide, the boundary's number of atoms and its repeat, at the crystal's composition. r²SCAN relaxed the lowest candidates, and this is the lowest of those that ended soundly, or the simplest that ties with it. Another form lies within 3% of its energy."}, "doubts": ["Some of these results are doubtful; see the notes after them."], "in_the_perfect_crystal": [{"defect": "Zr in place of Si, with one Si vacancy", "searched": {"PET-MAD": {"starts": 48, "forms": 29, "paths": 137}, "r²SCAN": {"forms": 11, "paths": 11, "further_tops_looked_at": 14}}, "forms": [{"form": "A", "Zr": {"neighbours_A": {"Ti": [2.56, 2.59, 3.07, 3.1, 3.15], "Si": [2.69, 2.73, 2.78, 2.82, 3.09, 3.17]}, "next_atom_beyond_those_A": 3.42, "Voronoi_volume_A3": 18.0, "from_the_nearest_Si_site_A": 0.8, "Bader_charge_e": 0.98}, "emptiest_Si_site_before_it_was_emptied": {"neighbours_A": {"Si": [2.52, 2.52, 2.67, 2.79, 2.79, 3.19, 3.19, 3.19, 3.19], "Ti": [2.55, 2.55, 2.74, 2.74, 2.78]}, "next_atom_beyond_those_A": 4.18, "Voronoi_volume_A3": 13.9}, "nearest_atom_to_that_site_now_A": 1.72, "Zr_to_that_A": 1.72, "over_the_lowest_form_eV": {"r²SCAN": 0.0}}, {"form": "B", "Zr": {"neighbours_A": {"Ti": [2.68, 2.69, 2.83, 2.85, 2.87], "Si": [2.69, 2.7, 2.78, 2.8, 2.8, 3.07, 3.09, 3.15, 3.15]}, "next_atom_beyond_those_A": 4.2, "Voronoi_volume_A3": 15.3, "from_the_nearest_Si_site_A": 0.05, "Bader_charge_e": 1.02}, "emptiest_Si_site_before_it_was_emptied": {"neighbours_A": {"Si": [2.52, 2.52, 2.67, 2.79, 2.79, 3.19, 3.19, 3.19, 3.19], "Ti": [2.55, 2.55, 2.74, 2.74, 2.78]}, "next_atom_beyond_those_A": 4.18, "Voronoi_volume_A3": 13.9}, "nearest_atom_to_that_site_now_A": 2.52, "Zr_to_that_A": 6.33, "over_the_lowest_form_eV": {"r²SCAN": 1.21}}, {"form": "C", "Zr": {"neighbours_A": {"Ti": [2.67, 2.68, 2.83, 2.84, 2.86], "Si": [2.69, 2.7, 2.79, 2.79, 2.8, 3.07, 3.09, 3.16, 3.17]}, "next_atom_beyond_those_A": 4.19, "Voronoi_volume_A3": 15.3, "from_the_nearest_Si_site_A": 0.05, "Bader_charge_e": 1.0}, "emptiest_Si_site_before_it_was_emptied": {"neighbours_A": {"Si": [2.52, 2.52, 2.67, 2.79, 2.79, 3.19, 3.19, 3.19, 3.19], "Ti": [2.55, 2.55, 2.74, 2.74, 2.78]}, "next_atom_beyond_those_A": 4.18, "Voronoi_volume_A3": 13.9}, "nearest_atom_to_that_site_now_A": 2.5, "Zr_to_that_A": 6.69, "over_the_lowest_form_eV": {"r²SCAN": 1.29}}], "main_hops": [{"hop": 1, "between_forms": ["one that isn't listed", "one that isn't listed"], "atoms_that_move_A": [["Si", 2.72], ["Si", 1.41], ["Zr", 0.96]], "Zr_at_the_top": {"neighbours_A": {"Ti": [2.57, 2.62, 3.04, 3.09, 3.12], "Si": [2.71, 2.73, 2.75, 2.85, 2.87, 3.02, 3.11]}, "next_atom_beyond_those_A": 3.36, "Voronoi_volume_A3": 16.4, "Bader_charge_e": 1.01}, "top_over_the_lowest_form_eV": {"r²SCAN": 1.58}}, {"hop": 2, "between_forms": ["C", "one that isn't listed"], "atoms_that_move_A": [["Si", 2.64]], "Si_at_the_top": {"neighbours_A": {"Si": [2.3, 2.44], "Ti": [2.51, 2.51, 2.57, 2.66]}, "next_atom_beyond_those_A": 3.28, "Voronoi_volume_A3": 16.7, "Bader_charge_e": -0.73}, "top_over_the_lowest_form_eV": {"r²SCAN": 1.63}}, {"hop": 3, "between_forms": ["B", "C"], "atoms_that_move_A": [["Si", 2.61]], "Si_at_the_top": {"neighbours_A": {"Si": [2.3, 2.4], "Ti": [2.5, 2.53, 2.55, 2.74]}, "next_atom_beyond_those_A": 3.14, "Voronoi_volume_A3": 16.8, "Bader_charge_e": -0.72}, "top_over_its_two_ends_eV": {"r²SCAN": [0.44, 0.36]}, "top_over_the_lowest_form_eV": {"r²SCAN": 1.65}}], "lowest_route_in_any_direction": {"hops_in_a_repeat": 20, "repeat_A": 4.88, "highest_hop": 3, "migration_barrier_eV": {"r²SCAN": 1.65, "PBEsol": 1.85, "RPBE": 1.58}}}], "at_the_boundary": [{"defect": "Zr in place of Si, with one Si vacancy", "searched": {"PET-MAD": {"starts": 292, "forms": 369, "paths": 429}, "r²SCAN": {"forms": 37, "paths": 20, "further_tops_looked_at": 7}}, "forms": [{"form": "A", "Zr": {"height_A": 0.53, "neighbours_A": {"Si": [2.66, 2.7, 2.74, 2.75, 2.81, 2.86], "Ti": [2.83, 2.97, 3.07]}, "next_atom_beyond_those_A": 3.43, "Voronoi_volume_A3": 17.8, "from_the_nearest_Si_site_A": 1.43, "Bader_charge_e": 1.25}, "emptiest_Si_site_before_it_was_emptied": {"height_A": 1.64, "neighbours_A": {"Si": [2.27, 2.42, 2.54, 2.7, 2.78, 2.91], "Ti": [2.45, 2.59, 2.73]}, "next_atom_beyond_those_A": 2.96, "Voronoi_volume_A3": 13.6}, "nearest_atom_to_that_site_now_A": 1.45, "Zr_to_that_A": 1.45, "host_atoms_well_off_their_sites": 5, "over_the_lowest_form_eV": {"r²SCAN": 0.0}}, {"form": "B", "Zr": {"height_A": 0.49, "neighbours_A": {"Si": [2.6, 2.75, 2.8, 2.84, 2.87, 2.99], "Ti": [2.86, 2.88, 3.21, 3.31]}, "next_atom_beyond_those_A": 3.42, "Voronoi_volume_A3": 18.3, "from_the_nearest_Si_site_A": 1.4, "Bader_charge_e": 1.3}, "emptiest_Si_site_before_it_was_emptied": {"height_A": 1.64, "neighbours_A": {"Si": [2.27, 2.42, 2.54, 2.7, 2.78, 2.91], "Ti": [2.45, 2.59, 2.73]}, "next_atom_beyond_those_A": 2.96, "Voronoi_volume_A3": 13.6}, "nearest_atom_to_that_site_now_A": 1.48, "Zr_to_that_A": 1.48, "host_atoms_well_off_their_sites": 2, "over_the_lowest_form_eV": {"r²SCAN": 0.11}}, {"form": "C", "Zr": {"height_A": 0.51, "neighbours_A": {"Si": [2.6, 2.76, 2.8, 2.83, 2.84, 3.0], "Ti": [2.87, 2.92, 3.17, 3.3]}, "next_atom_beyond_those_A": 3.44, "Voronoi_volume_A3": 18.3, "from_the_nearest_Si_site_A": 1.39, "Bader_charge_e": 1.31}, "emptiest_Si_site_before_it_was_emptied": {"height_A": 1.64, "neighbours_A": {"Si": [2.27, 2.42, 2.54, 2.7, 2.78, 2.91], "Ti": [2.45, 2.59, 2.73]}, "next_atom_beyond_those_A": 2.96, "Voronoi_volume_A3": 13.6}, "nearest_atom_to_that_site_now_A": 1.43, "Zr_to_that_A": 1.43, "host_atoms_well_off_their_sites": 3, "over_the_lowest_form_eV": {"r²SCAN": 0.12}}, {"form": "D", "Zr": {"height_A": 0.38, "neighbours_A": {"Si": [2.6, 2.72, 2.82, 2.83, 2.85, 2.89, 3.22], "Ti": [2.89, 2.93, 3.11, 3.28]}, "next_atom_beyond_those_A": 3.48, "Voronoi_volume_A3": 17.9, "from_the_nearest_Si_site_A": 1.23, "Bader_charge_e": 1.29}, "emptiest_Si_site_before_it_was_emptied": {"height_A": 0.62, "neighbours_A": {"Si": [2.27, 2.4, 2.59, 2.65, 2.69], "Ti": [2.52, 2.62, 2.8, 2.91]}, "next_atom_beyond_those_A": 2.96, "Voronoi_volume_A3": 13.6}, "nearest_atom_to_that_site_now_A": 1.77, "Zr_to_that_A": 4.91, "host_atoms_well_off_their_sites": 2, "over_the_lowest_form_eV": {"r²SCAN": 0.61}}, {"form": "E", "Zr": {"height_A": 0.67, "neighbours_A": {"Si": [2.7, 2.75, 2.79, 2.84, 2.87, 2.87, 2.9, 2.92], "Ti": [2.84, 2.9, 3.0, 3.06, 3.13]}, "next_atom_beyond_those_A": 3.61, "Voronoi_volume_A3": 16.7, "from_the_nearest_Si_site_A": 0.58, "Bader_charge_e": 1.27}, "emptiest_Si_site_before_it_was_emptied": {"height_A": 1.64, "neighbours_A": {"Si": [2.27, 2.42, 2.54, 2.7, 2.78, 2.91], "Ti": [2.45, 2.59, 2.73]}, "next_atom_beyond_those_A": 2.96, "Voronoi_volume_A3": 13.6}, "nearest_atom_to_that_site_now_A": 2.07, "Zr_to_that_A": 3.51, "over_the_lowest_form_eV": {"r²SCAN": 0.66}}, {"form": "F", "Zr": {"height_A": 0.69, "neighbours_A": {"Si": [2.67, 2.74, 2.88, 2.91, 2.91, 2.94, 3.06, 3.14, 3.14, 3.33], "Ti": [2.81, 2.87, 3.08, 3.1]}, "next_atom_beyond_those_A": 3.4, "Voronoi_volume_A3": 17.5, "from_the_nearest_Si_site_A": 0.76, "Bader_charge_e": 1.26}, "emptiest_Si_site_before_it_was_emptied": {"height_A": 0.62, "neighbours_A": {"Si": [2.27, 2.4, 2.59, 2.65, 2.69], "Ti": [2.52, 2.62, 2.8, 2.91]}, "next_atom_beyond_those_A": 2.96, "Voronoi_volume_A3": 13.6}, "nearest_atom_to_that_site_now_A": 1.59, "Zr_to_that_A": 1.96, "host_atoms_well_off_their_sites": 1, "over_the_lowest_form_eV": {"r²SCAN": 0.71}}, {"form": "G", "Zr": {"height_A": 0.82, "neighbours_A": {"Si": [2.72, 2.75, 2.8, 2.81, 2.89, 2.9, 2.98, 3.0, 3.07], "Ti": [2.89, 2.9, 2.96, 2.98, 3.06]}, "next_atom_beyond_those_A": 3.49, "Voronoi_volume_A3": 16.6, "from_the_nearest_Si_site_A": 0.43, "Bader_charge_e": 1.23}, "emptiest_Si_site_before_it_was_emptied": {"height_A": 1.64, "neighbours_A": {"Si": [2.27, 2.42, 2.54, 2.7, 2.78, 2.91], "Ti": [2.45, 2.59, 2.73]}, "next_atom_beyond_those_A": 2.96, "Voronoi_volume_A3": 13.6}, "nearest_atom_to_that_site_now_A": 1.57, "Zr_to_that_A": 3.86, "host_atoms_well_off_their_sites": 2, "over_the_lowest_form_eV": {"r²SCAN": 1.07}}, {"form": "H", "Zr": {"height_A": 1.04, "neighbours_A": {"Si": [2.8, 2.81, 2.83, 2.85, 2.87, 3.02, 3.02, 3.12], "Ti": [2.86, 2.87, 3.2, 3.39, 3.42]}, "next_atom_beyond_those_A": 3.55, "Voronoi_volume_A3": 18.7, "from_the_nearest_Si_site_A": 1.32, "Bader_charge_e": 1.23}, "emptiest_Si_site_before_it_was_emptied": {"height_A": 0.5, "neighbours_A": {"Ti": [2.44, 2.47, 2.63, 2.68], "Si": [2.5, 2.55, 2.65, 2.7]}, "next_atom_beyond_those_A": 3.1, "Voronoi_volume_A3": 14.4}, "nearest_atom_to_that_site_now_A": 1.93, "Zr_to_that_A": 1.93, "host_atoms_well_off_their_sites": 7, "over_the_lowest_form_eV": {"r²SCAN": 1.86}}, {"form": "I", "Zr": {"height_A": 0.46, "neighbours_A": {"Ti": [2.64, 2.64, 2.86, 3.04], "Si": [2.65, 2.67, 2.67, 2.75, 2.76, 3.02, 3.03, 3.22]}, "next_atom_beyond_those_A": 3.44, "Voronoi_volume_A3": 15.8, "from_the_nearest_Si_site_A": 0.2, "Bader_charge_e": 0.98}, "emptiest_Si_site_before_it_was_emptied": {"height_A": 1.64, "neighbours_A": {"Si": [2.27, 2.42, 2.54, 2.7, 2.78, 2.91], "Ti": [2.45, 2.59, 2.73]}, "next_atom_beyond_those_A": 2.96, "Voronoi_volume_A3": 13.6}, "nearest_atom_to_that_site_now_A": 1.84, "Zr_to_that_A": 5.42, "host_atoms_well_off_their_sites": 1, "over_the_lowest_form_eV": {"r²SCAN": 2.27}}], "main_hops": [{"hop": 1, "between_forms": ["F", "D"], "atoms_that_move_A": [["Si", 2.25], ["Zr", 1.98], ["Si", 1.37], ["Si", 1.15], ["Si", 0.93]], "Zr_at_the_top": {"height_A": 0.32, "neighbours_A": {"Si": [2.68, 2.69, 2.77, 2.78, 2.81, 2.85, 3.14], "Ti": [2.75, 2.85, 3.22]}, "next_atom_beyond_those_A": 3.53, "Voronoi_volume_A3": 18.6, "Bader_charge_e": 1.23}, "top": "A saddle that converged only to 0.20 eV/Å.", "top_over_its_two_ends_eV": {"r²SCAN": [0.11, 0.21]}, "top_over_the_lowest_form_eV": {"r²SCAN": 0.82}}, {"hop": 2, "between_forms": ["E", "G"], "atoms_that_move_A": [["Si", 1.62], ["Si", 1.43]], "Si_at_the_top": {"height_A": 1.53, "neighbours_A": {"Si": [2.29, 2.49, 2.54], "Ti": [2.42, 2.53, 2.68]}, "next_atom_beyond_those_A": 3.04, "Voronoi_volume_A3": 14.7, "Bader_charge_e": -0.64}, "top_over_its_two_ends_eV": {"r²SCAN": [0.62, 0.21]}, "top_over_the_lowest_form_eV": {"r²SCAN": 1.29}}, {"hop": 3, "between_forms": ["H", "I"], "atoms_that_move_A": [["Si", 2.43], ["Zr", 1.97], ["Ti", 1.56], ["Si", 1.55], ["Si", 1.41]], "Zr_at_the_top": {"height_A": 0.76, "neighbours_A": {"Ti": [2.58, 2.93, 3.02, 3.16, 3.16], "Si": [2.64, 2.72, 3.02, 3.06, 3.15]}, "next_atom_beyond_those_A": 3.45, "Voronoi_volume_A3": 20.1, "Bader_charge_e": 1.04}, "top_over_its_two_ends_eV": {"r²SCAN": [1.38, 0.97]}, "top_over_the_lowest_form_eV": {"r²SCAN": 3.24}}], "lowest_route_along_[1-10]": {"hops_in_a_repeat": 15, "repeat_A": {"[1-10]": 4.76, "normal to [1-10]": 0.0}, "highest_hop": 2}, "lowest_route_along_the_normal_to_[1-10]": {"hops_in_a_repeat": 28, "repeat_A": {"[1-10]": 3.6, "normal to [1-10]": 7.52}, "highest_hop": 3, "migration_barrier_eV": {"r²SCAN": 3.24, "PBEsol": 3.03, "RPBE": 3.0}}}], "result": {"in the perfect crystal": {"migration_barrier_eV": {"r²SCAN": 1.65, "PBEsol": 1.85, "RPBE": 1.58}}, "along the normal to [1-10]": {"migration_barrier_eV": {"r²SCAN": 3.24, "PBEsol": 3.03, "RPBE": 3.0}}, "segregation_energy_eV_negative_if_bound": {"r²SCAN": -3.36, "PBEsol": -2.79, "RPBE": -2.88}, "with_the_segregation_energy_counted": {"about": "That difference plus the segregation energy is the change in the activation energy of the flux that this defect carries, while it's dilute and in equilibrium with the perfect crystal. A strongly bound one soon fills its sites, and then gains less. Another defect may carry more."}, "log10_rates": {"about": "The common logarithm of (kT/h) exp(−E/kT), per second, with that migration barrier as E. The prefactor is assumed, and entropies and correlation are left out, so it may be off by a few powers of ten. It's for a defect that is already there.", "at_100_C": {"perfect crystal": {"r²SCAN": -9.4, "PBEsol": -12.1, "RPBE": -8.4, "spread": 3.7}}, "at_400_C": {"perfect crystal": {"r²SCAN": 0.8, "PBEsol": -0.7, "RPBE": 1.3, "spread": 2.0}}}}, "structures": {"of": "Zr in place of Si, with one Si vacancy, at the boundary, relaxed in r²SCAN", "cell_A": [[9.5151, 0.0, 0.0], [3.6002, 7.5218, 0.0], [0.0, 0.0, 28.5201]], "boundary_at_z_A": 14.26, "symbols": "Ti Ti Ti Ti Ti Ti Ti Ti Si Si Si Si Si Si Si Si Si Si Si Si Ti Ti Ti Ti Ti Ti Ti Ti Ti Ti Ti Ti Ti Ti Ti Ti Ti Ti Ti Ti Ti Ti Ti Ti Ti Ti Ti Ti Ti Ti Ti Ti Ti Ti Ti Ti Ti Ti Ti Ti Si Si Si Si Si Si Si Si Si Si Si Si Si Si Si Si Si Si Si Si Si Si Si Si Si Si Si Si Si Si Si Si Si Si Si Si Si Si Si Si Si Si Si Si Si Si Si Si Si Si Si Si Si Si Si Si Si Si Si Si Si Si Si Si Si Si Si Si Si Si Si Si Si Si Si Si Si Si Si Si Si Si Zr", "lowest_form_A": [[-0.02, 3.61, 1.32], [1.09, 0.76, 1.96], [3.6, 1.86, 27.32], [2.4, 4.92, 28.02], [4.74, 3.61, 1.32], [5.85, 0.76, 1.96], [8.36, 1.86, 27.32], [7.16, 4.92, 28.02], [0.09, 6.03, 0.62], [2.33, 2.71, 0.8], [2.41, 7.12, 0.99], [1.09, 3.11, 26.73], [-0.12, 5.99, 26.88], [1.19, 0.91, 28.02], [4.85, 6.03, 0.62], [7.09, 2.71, 0.8], [7.17, 7.12, 0.99], [5.85, 3.11, 26.73], [4.64, 5.99, 26.88], [5.94, 0.91, 28.02], [2.38, 7.07, 3.66], [3.52, 4.18, 4.3], [1.16, 2.98, 6.05], [2.33, 0.09, 6.64], [3.56, 6.42, 8.37], [-0.03, 3.51, 8.96], [2.39, 2.27, 10.74], [2.4, 6.82, 11.25], [-0.13, 5.73, 13.22], [1.23, 2.89, 13.72], [3.74, 3.76, 15.57], [2.48, 6.68, 16.27], [1.26, 0.37, 17.97], [0.12, 3.29, 18.52], [2.45, 4.51, 20.34], [1.27, 7.42, 20.92], [0.04, 1.12, 22.66], [3.61, 4.04, 23.27], [1.25, 5.23, 24.98], [1.21, 0.69, 25.59], [7.13, 7.07, 3.66], [8.28, 4.18, 4.31], [5.92, 2.98, 6.06], [7.09, 0.1, 6.64], [8.33, 6.42, 8.39], [4.74, 3.51, 8.97], [7.17, 2.32, 10.82], [7.12, 7.03, 11.39], [4.63, 5.7, 13.02], [5.91, 2.77, 13.73], [8.36, 3.68, 15.7], [7.32, 6.67, 16.27], [5.99, 0.41, 18.01], [4.89, 3.31, 18.58], [7.21, 4.52, 20.35], [6.02, 7.44, 20.91], [4.8, 1.12, 22.67], [8.38, 4.04, 23.26], [6.01, 5.24, 24.99], [5.96, 0.69, 25.59], [2.35, 4.87, 2.13], [3.52, 1.91, 2.76], [0.02, 5.94, 3.01], [1.16, 3.09, 3.51], [1.12, 0.74, 4.49], [1.16, 5.34, 5.11], [3.57, 1.84, 5.27], [3.58, 6.46, 5.84], [3.52, 4.14, 6.84], [-0.07, 1.25, 7.43], [1.18, 5.26, 7.57], [2.39, 2.35, 8.18], [2.33, 0.05, 9.18], [2.3, 4.64, 9.67], [0.0, 1.14, 9.97], [-0.01, 5.78, 10.58], [0.16, 3.47, 11.39], [1.03, 0.62, 12.19], [2.58, 4.4, 12.04], [3.62, 1.79, 12.97], [2.29, 5.39, 14.07], [2.66, 1.34, 15.27], [1.29, 4.04, 15.98], [0.34, 1.32, 15.71], [0.0, 5.65, 17.01], [3.68, 1.53, 17.33], [2.63, 4.4, 17.85], [2.5, 6.74, 18.79], [2.44, 2.16, 19.34], [0.06, 5.64, 19.52], [0.02, 1.04, 20.1], [0.08, 3.37, 21.09], [3.67, 6.28, 21.7], [2.39, 2.28, 21.89], [1.21, 5.18, 22.45], [1.29, 7.48, 23.46], [1.26, 2.88, 24.07], [3.58, 6.41, 24.22], [3.56, 1.79, 24.79], [3.62, 4.05, 25.83], [2.4, 7.05, 26.38], [7.1, 4.87, 2.13], [8.28, 1.91, 2.77], [4.78, 5.94, 3.01], [5.92, 3.09, 3.51], [5.88, 0.74, 4.49], [5.92, 5.35, 5.12], [8.32, 1.84, 5.27], [8.34, 6.46, 5.84], [8.27, 4.15, 6.84], [4.69, 1.25, 7.43], [5.96, 5.27, 7.61], [7.14, 2.36, 8.22], [7.07, 0.04, 9.19], [7.12, 4.64, 9.74], [4.81, 1.16, 9.95], [4.78, 5.79, 10.49], [4.75, 3.44, 11.52], [5.91, 0.54, 12.13], [6.89, 4.71, 12.18], [8.32, 3.27, 13.23], [5.97, 0.3, 15.37], [6.08, 4.87, 15.02], [3.32, -0.6, 13.85], [6.04, 2.56, 16.35], [4.87, 5.58, 17.0], [8.17, 1.58, 17.29], [7.19, 4.41, 17.82], [7.26, 6.73, 18.8], [7.23, 2.15, 19.44], [4.82, 5.66, 19.55], [4.78, 1.06, 20.14], [4.85, 3.37, 21.13], [8.44, 6.29, 21.7], [7.15, 2.26, 21.92], [5.98, 5.18, 22.46], [6.04, 7.49, 23.46], [6.01, 2.89, 24.08], [8.34, 6.41, 24.21], [8.32, 1.78, 24.78], [8.38, 4.05, 25.83], [7.16, 7.05, 26.37], [-1.38, 0.66, 13.73]], "top_of_the_easiest_route_A": [[-0.02, 3.61, 1.32], [1.09, 0.76, 1.96], [3.6, 1.86, 27.32], [2.4, 4.92, 28.02], [4.74, 3.61, 1.32], [5.85, 0.76, 1.96], [8.36, 1.86, 27.32], [7.16, 4.92, 28.02], [0.09, 6.03, 0.62], [2.33, 2.71, 0.8], [2.41, 7.12, 0.99], [1.09, 3.11, 26.73], [-0.12, 5.99, 26.88], [1.19, 0.91, 28.02], [4.85, 6.03, 0.62], [7.09, 2.71, 0.8], [7.17, 7.12, 0.99], [5.85, 3.11, 26.73], [4.64, 5.99, 26.88], [5.94, 0.91, 28.02], [2.39, 7.04, 3.66], [3.54, 4.14, 4.29], [1.19, 2.94, 6.03], [2.37, 0.02, 6.62], [3.6, 6.34, 8.35], [0.04, 3.41, 8.96], [2.36, 2.21, 10.66], [2.37, 6.75, 11.27], [0.12, 5.67, 13.05], [1.11, 2.76, 13.75], [3.62, 4.09, 15.49], [2.27, 6.82, 16.27], [1.19, 0.52, 18.02], [0.05, 3.38, 18.58], [2.41, 4.59, 20.32], [1.23, 7.5, 20.91], [0.01, 1.17, 22.67], [3.59, 4.08, 23.27], [1.24, 5.26, 24.98], [1.19, 0.71, 25.59], [7.15, 7.04, 3.67], [8.3, 4.14, 4.3], [5.95, 2.92, 6.05], [7.13, 0.03, 6.62], [8.35, 6.32, 8.38], [4.78, 3.4, 8.96], [7.22, 2.17, 10.8], [7.26, 6.72, 11.25], [4.87, 5.55, 12.85], [5.96, 2.73, 13.79], [8.32, 3.95, 15.57], [7.41, 6.8, 16.27], [5.95, 0.5, 17.92], [4.79, 3.42, 18.55], [7.16, 4.59, 20.32], [5.98, 7.5, 20.91], [4.77, 1.17, 22.65], [8.34, 4.09, 23.27], [6.0, 5.26, 24.98], [5.95, 0.71, 25.59], [2.35, 4.86, 2.13], [3.53, 1.88, 2.76], [0.04, 5.92, 3.01], [1.18, 3.06, 3.5], [1.14, 0.7, 4.49], [1.18, 5.3, 5.11], [3.59, 1.79, 5.27], [3.62, 6.41, 5.82], [3.56, 4.09, 6.83], [-0.03, 1.17, 7.39], [1.24, 5.18, 7.6], [2.43, 2.28, 8.14], [2.36, -0.02, 9.17], [2.39, 4.58, 9.75], [0.06, 1.02, 9.89], [0.1, 5.66, 10.5], [0.04, 3.4, 11.5], [2.57, 4.33, 12.32], [2.99, 1.14, 12.74], [2.63, 6.27, 13.81], [3.76, 1.62, 14.84], [1.19, 4.79, 15.19], [1.16, 2.57, 16.35], [0.04, 5.61, 17.13], [3.5, 1.62, 17.25], [2.38, 4.48, 17.75], [2.44, 6.84, 18.78], [2.42, 2.24, 19.4], [0.0, 5.72, 19.58], [-0.03, 1.13, 20.14], [0.05, 3.43, 21.13], [3.62, 6.35, 21.7], [2.36, 2.34, 21.89], [1.18, 5.23, 22.45], [1.26, 7.54, 23.45], [1.23, 2.92, 24.08], [3.57, 6.45, 24.21], [3.54, 1.81, 24.78], [3.61, 4.06, 25.83], [2.39, 7.06, 26.38], [7.11, 4.86, 2.13], [8.28, 1.89, 2.76], [4.8, 5.92, 3.01], [5.94, 3.06, 3.51], [5.89, 0.7, 4.49], [5.94, 5.29, 5.12], [8.34, 1.79, 5.26], [8.38, 6.4, 5.84], [8.31, 4.08, 6.84], [4.73, 1.16, 7.43], [6.0, 5.19, 7.61], [7.19, 2.27, 8.21], [7.11, -0.04, 9.15], [7.14, 4.52, 9.78], [4.84, 1.06, 9.97], [4.85, 5.68, 10.42], [4.73, 3.32, 11.53], [5.98, 0.5, 12.19], [7.36, 4.34, 12.38], [10.04, 0.79, 12.27], [7.26, 6.49, 13.75], [8.35, 1.52, 14.73], [5.98, 4.94, 15.07], [6.01, 0.51, 15.09], [6.0, 2.74, 16.4], [4.76, 5.72, 17.07], [8.32, 1.67, 17.17], [7.15, 4.51, 17.77], [7.21, 6.84, 18.79], [7.18, 2.23, 19.36], [4.75, 5.75, 19.56], [4.75, 1.13, 20.1], [4.8, 3.43, 21.11], [8.38, 6.34, 21.7], [7.12, 2.34, 21.88], [5.94, 5.23, 22.44], [6.02, 7.53, 23.45], [5.99, 2.91, 24.07], [8.32, 6.45, 24.21], [8.3, 1.81, 24.79], [8.37, 4.07, 25.83], [7.15, 7.06, 26.38], [1.24, -0.01, 14.98]]}, "notes_on_the_results": {"doubts": ["For Zr in place of Si, with one Si vacancy, at the boundary: its highest hop along the normal to [1-10] moves 5 atoms at once, by 8.9 Å in all, in a cell only 8.3 Å wide, so its barrier may depend on that width."]}, "run_times": ["search for forms and paths on the learned potential PET-MAD (143 atoms): 3,855 s on 16 vCPUs (Intel Xeon).", "r²SCAN relaxations of forms, paths and saddles in the DFT code, 14 runs (143 atoms): 14 to 214 s each on one H100.", "force constants on the learned potential PET-MAD, from which DFT's optimiser starts, 12 runs (143 atoms): 39 to 358 s each on 8 vCPUs (AMD EPYC, Intel Xeon).", "search for forms and paths on the learned potential PET-MAD, 19 runs (95 to 143 atoms): 3 to 531 s each on 8 vCPUs (AMD EPYC, Intel Xeon).", "r²SCAN single point, with a search for lower electronic states, in the DFT code, 12 runs (143 atoms): 29 to 53 s each on one H100.", "PBEsol stresses of the perfect crystal, for its lattice, in the DFT code (6 atoms): 76 s on 16 vCPUs (AMD EPYC).", "PBEsol single point, with a search for lower electronic states, in the DFT code, 4 runs (143 to 144 atoms): 20 to 25 s each on one H100.", "RPBE stresses of the perfect crystal, for its lattice, in the DFT code (6 atoms): 59 s on 16 vCPUs (AMD EPYC).", "RPBE single point, with a search for lower electronic states, in the DFT code, 4 runs (143 to 144 atoms): 17 to 26 s each on one H100.", "r²SCAN single point, with a search for lower electronic states, in the DFT code (144 atoms): 26 s on one H200.", "r²SCAN relaxations of forms, paths and saddles in the DFT code, 24 runs (95 atoms): 68 to 678 s each on 8 vCPUs (AMD EPYC 9755).", "r²SCAN single point, with a search for lower electronic states, in the DFT code, 7 runs (95 to 96 atoms): 278 to 566 s each on 8 vCPUs (AMD EPYC, AMD EPYC 9755).", "PBEsol single point, with a search for lower electronic states, in the DFT code, 4 runs (95 to 96 atoms): 115 to 285 s each on 8 vCPUs (AMD EPYC, AMD EPYC 9755).", "RPBE single point, with a search for lower electronic states, in the DFT code, 4 runs (95 to 96 atoms): 99 to 201 s each on 8 vCPUs (AMD EPYC, AMD EPYC 9755)."]}